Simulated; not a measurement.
{"formula": "MgCdO2", "space_group": "Pmmn", "property": "Bader charges", "method": {"name": "r²SCAN, with Bader's analysis of the density", "program": "our DFT code", "known_error": "In our tests on over 100 crystals, our DFT code's and VASP's mean charges of an element differed by 0.01 e in the median, and by about 0.3 e at most, in perchlorates, where our DFT code's match a calculation with all the electrons."}, "notes": ["Sites are numbered by element in the order of the structure's list, and are given only where an element's atoms differ by 0.05 e or more.", "A Bader charge is not an oxidation state: in a salt it's usually smaller, and in an alloy it also counts how the atoms share the space.", "Our own script averages the atoms' charges, and gives any maximum of the density on a bond between two like atoms of a non-metal or metalloid to those atoms.", "The remaining notes are on the crystal's structure and ground state.", "The gap of an oxide of Zn, Cd, In or tetravalent Sn in r²SCAN is often half the real one."], "caution": "The crystal's structure or ground state is in some doubt; see the notes after the results.", "values": {"mean_charges_e": {"Mg": 1.75, "Cd": 1.23, "O": -1.49}, "charges_of_unlike_sites_e": {"O1": -1.57, "O2": -1.41}, "mean_basin_volumes_Å3": {"Mg": 4.8, "Cd": 13.3, "O": 13.5}}, "structure": {"origin_choice": 2, "cell": {"a": 3.12, "b": 4.499, "c": 6.416}, "sites": [["Mg", "2a", 0.25, 0.25, 0.115], ["Cd", "2a", 0.25, 0.25, 0.6302], ["O", "2b", 0.25, 0.75, 0.101], ["O", "2b", 0.25, 0.75, 0.6537]], "relaxed_in": "r²SCAN", "starting_structure": "a calculated one from the Open Quantum Materials Database"}, "ground_state": {"method": "r²SCAN", "program": "our DFT code", "energy_above_hull_meV_per_atom": 69, "magnetic_order": "none"}, "notes_on_the_results": {"notes": ["The remaining notes are on the crystal's structure and ground state.", "Another structure of this formula, one from OQMD in space group R-3m, lies 10 meV per atom below the crystal."]}, "run_times": {"this_property": ["Our DFT code, r²SCAN single point with Bader charges (8 atoms, 420 k-points): 9 s on 4 vCPUs (AMD EPYC)."]}}